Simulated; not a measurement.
{"formula": "Cs3KPu2Br9", "space_group": "C2/m", "property": "relaxed structure and formation energy", "method": {"name": "r²SCAN+rVV10", "program": "dft", "known_error": "On compounds of Pa to Cm in our tests, with or without rVV10, it missed over 50 measured formation enthalpies by 0.07 to 0.08 eV per atom and 147 volumes by 2.2% on average."}, "notes": ["A learned potential took the relaxation's first steps, and DFT finished it. No distortion of lower symmetry was looked for, except any that an order of spins or orbitals brings, so the crystal may be unstable against one.", "The values with spin–orbit coupling rest on a further run, with no atom moved and the spins started along c. All the others leave it out. With Pa to Cm we haven't tested the coupling's effect on the formation energy against measurement, and it can differ much between functionals and between programs.", "The hull is built from a list of measured and predicted phases of these elements, in the same method. Most of those were relaxed by a learned potential and then loosely by DFT, which in a few left the potential's cell as it was.", "In our tests the cohesive energies of Th to Cm missed by up to 1 eV per atom.", "The density takes Pu's mass number as 244.", "The states at the Fermi level are averaged over about 0.1 eV.", "A label such as Cs1 counts that element's sites, in the structure's order.", "The formation energy is relative to bcc Cs, bcc K, distorted δ-Pu (not its usual form, antiferromagnetic in r²SCAN+rVV10, unlike the real metal) and solid Br₂.", "Our list of phases has no other structure of this formula, so none was compared.", "The moments on plutonium are the spins alone, without the orbital moment, which opposes the spin and is usually as large or larger. The real moments on plutonium, and their order, may be quite different, and in many such metals they vanish. With five 5f electrons plutonium's real moment is about 1 μB at most, and with six it is zero, so a larger spin here doesn't mean a larger real moment.", "Plutonium has no stable isotope, so this crystal is radioactive.", "Without a U, r²SCAN+rVV10 can turn an insulating oxide or halide with moments into a metal.", "r²SCAN+rVV10 can give a metal moments that are too large, or that the real one lacks, and can choose the wrong order."], "caution": "Some of these results are doubtful; see the notes after them.", "structure": {"cell": {"a": 13.865, "b": 8.204, "c": 10.642, "beta": 91.51}, "sites": [["Cs", "2a", 0, 0, 0], ["Cs", "4i", 0.3215, 0, 0.6953], ["K", "2c", 0, 0, 0.5], ["Pu", "4i", 0.339, 0, 0.1724], ["Br", "2b", 0, 0.5, 0], ["Br", "4e", 0.25, 0.25, 0], ["Br", "4i", 0.202, 0, 0.3689], ["Br", "8j", 0.0539, 0.2414, 0.7119]], "relaxed_in": "r²SCAN+rVV10", "before_relaxation": {"source": "a calculated one from the Alexandria database", "space_group": "P-3m1", "cell": {"a": 8.459, "c": 10.426}, "sites": [["Cs", "1a", 0, 0, 0], ["Cs", "2d", "1/3", "2/3", 0.3595], ["K", "1b", 0, 0, 0.5], ["Pu", "2d", "1/3", "2/3", 0.8386], ["Br", "3e", 0.5, 0, 0], ["Br", "6i", 0.1722, 0.8278, 0.6807]]}}, "values": {"formation_energy_eV_per_atom": -1.986, "energy_above_hull_meV_per_atom": 16, "cohesive_energy_eV_per_atom": 3.59, "band_gap_eV": 0.0, "states_at_fermi_level_per_eV_per_atom": 0.42, "unenhanced_sommerfeld_coefficient_mJ_per_K2_per_mol_of_atoms": 0.98, "density_g_per_cm3": 4.52, "volume_Å3_per_atom": 40.34, "magnetic_order": "antiferromagnetic", "kind_of_order_is_decided_in_this_method": false, "net_moment_μB_per_formula_unit": 0.0, "formation_energy_with_spin_orbit_eV_per_atom": -1.953, "band_gap_with_spin_orbit_eV": 0.0, "states_at_fermi_level_with_spin_orbit_per_eV_per_atom": 0.45, "dimensions_of_bonding": 3, "is_polar": false, "nearest_neighbours_Å": {"Pu–Br": 2.85, "K–Br": 3.08, "Cs–Br": 3.74}, "neighbours": {"Cs1": "10 Br (4 at 3.74, 4 at 4.03 and 2 at 4.10 Å) [2 more Br at 4.76 Å]", "Cs2": "10 Br at 3.81 to 4.21 Å", "K": "6 Br (4 at 3.08 and 2 at 3.16 Å) [KBr₆ octahedron, angles 80 to 100°]", "Pu": "6 Br at 2.85 to 3.00 Å [PuBr₆ octahedron, angles 83 to 100°]", "Br1 and Br2": "2 Pu at 2.93 to 3.00 Å (180° apart) and 4 Cs at 3.98 to 4.10 Å", "Br3 and Br4": "1 Pu at 2.85 to 2.86 Å, 1 K at 3.08 to 3.16 Å and 3 Cs at 3.74 to 4.21 Å"}, "lowest_mixture_of_other_formulas": [{"formula": "Cs4Pu6Br19", "space_group": "I23", "share_of_atoms": 0.644, "formation_energy_eV_per_atom": -1.986, "structure_is_from": "Alexandria"}, {"formula": "CsBr", "space_group": "Pm-3m", "share_of_atoms": 0.222, "formation_energy_eV_per_atom": -2.06, "structure_is_from": "the Materials Project"}, {"formula": "KBr", "space_group": "Fm-3m", "share_of_atoms": 0.133, "formation_energy_eV_per_atom": -1.979, "structure_is_from": "the Materials Project"}], "energy_above_that_mixture_meV_per_atom": 16}, "notes_on_the_results": {"notes": ["The crystal's relaxation began in space group P-3m1 with 15 atoms in the primitive cell, and didn't keep that symmetry.", "Through its 6 Br, Pu shares corners with 3 Pu (Pu–Br–Pu 180°). That count leaves out Cs and K.", "A partly filled 5f shell has several states in r²SCAN, and a calculation can end in one that is up to 0.1 eV per atom above the lowest, with another gap and another ranking of the magnetic orders. In our tests, r²SCAN's volumes for metals with moments on plutonium ran from 6% too small to 10% too large. An order of the 5f electrons can distort a crystal far more here than it really does: in our tests it strained a cubic one by 3.5%. In our tests, r²SCAN put plutonium's dihalides, Pu₂Cl₅ and Pu₂Br₅ 50 to 150 meV per atom below mixtures of the metal and the trihalide. That is doubtful, since a study of the phase diagram of Pu and PuCl₃ found no lower chloride (Los Alamos report LADC-5728).", "The magnetic order is undecided, since the lowest states are too close to rank with confidence.", "Any gap is under 0.05 eV. Its Fermi level lies about 0.1 eV above a gap of about 0.4 eV, with 2 electrons between them for every 30 atoms. DFT can miss strong correlation in the 5f bands of plutonium, so the real states at the Fermi level may be quite different."]}, "run_times": {"relaxation_and_ground_state": ["The learned potential PET-OMat, first guess at the structure, which DFT may not use (15 atoms): 6 s on 4 vCPUs (AMD EPYC).", "r²SCAN+rVV10 single point, 2 runs (15 atoms, spin-polarised): 84 s (36 k-points, light settings) and 1.8 min (18 k-points) on 4 vCPUs (Intel Xeon).", "r²SCAN+rVV10 single point, 19 runs (spin-polarised, light settings): from 20 s to 11 min (both of those: 30 atoms, 32 k-points) on 16 vCPUs, summing to 40 min.", "r²SCAN+rVV10 relaxation, 7 runs (spin-polarised): from 1.9 min (15 atoms, 144 k-points, 2 steps) to 68 min (30 atoms, 36 k-points, 30 steps) on 16 vCPUs (Intel Xeon), summing to 2.5 h.", "r²SCAN+rVV10 single point with band energies (30 atoms, 72 k-points, bands at 77 k-points, spin-polarised): 5.3 min on 16 vCPUs (AMD EPYC).", "r²SCAN+rVV10 single point with density of states (30 atoms, 18 k-points, 144-point k-mesh for the density of states, spin-polarised): 2.6 min on 16 vCPUs (AMD EPYC).", "r²SCAN+rVV10+SOC single point with density of states (30 atoms, 18 k-points, 144-point k-mesh for the density of states): 27 min on 32 vCPUs (AMD EPYC).", "Together these used 67 vCPU-hours."]}}